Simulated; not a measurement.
{"step": "C2H5* → CH3* + CH2*", "face": "θ-CuAl₂(001)", "about": "Part of a network of reactions for the thermal atomic layer deposition of CuAl2 on itself. The slab was cut from the crystal at rev-vdW-DF2's lattice (a = 6.044, c = 4.870 Å), and is 7.1 Å thick, with its lowest 55% of atoms held and Al outermost. In rev-vdW-DF2 it had the lowest surface energy of 29 endings of 9 low-index faces that aren't polar, each in its smallest cell, at chemical potentials midway between those of the film's equilibria with its two neighbouring solids. In rev-vdW-DF2's tests of this slab with Cl, CO and an adatom, a finer k-mesh than the energies' moved an energy of adsorption by up to 0.07 eV (5.8%), a wider cell (where the site was the same) by 0.02 eV (1.8%), and more held layers by 0.10 eV (8.0%), where the percentages are of those energies' mean size. The film is taken to be this form of the crystal, though it may grow in another, or be amorphous.", "method": "Plane-wave PAW DFT in our DFT code. rev-vdW-DF2 made the structures and vibrations, from starts that learned potentials proposed, and r²SCAN+rVV10, optB88-vdW and RPBE are single points on those structures. optB88-vdW is close kin to rev-vdW-DF2, so their agreement shows little, and RPBE has no dispersion, so it binds large fragments too weakly. A star marks what is adsorbed. Each fragment is alone in its cell on a clean face, where a film that grows is crowded and rough. Energies are electronic, with no zero-point energy unless they say so. The slab is Al64Cu24, with its lowest 48 atoms held, in a cell of 1.46 nm² by 25 Å, with a dipole correction. Its k-mesh is 3×3 for structures and 3×3 for energies, which are extrapolated from a Gaussian smearing of 0.2 eV. Each energy had a search for lower electronic states. rev-vdW-DF2's also tested for a magnet, and the other methods have spin only where it found one. Wavenumbers are with the slab held still, so by the reduced mass the stretch of a bond to one of its atoms is too low, by up to about half where that atom is much the lighter. Reactants and products are each at their lowest found, and apart, from runs that aren't among those timed here. Atoms count as bonded within 1.22 times the sum of their covalent radii plus 0.1 Å, and hollows of different stacking aren't told apart.", "search": "The learned potential PET-MAD began 18 scans and 40 guesses with the bonds half made, and refined the lowest, which it also tried at 24 other places. Another learned potential climbed from 32 copies of the lowest tops. DFT tried 2 of the lowest paths, and a lower one may exist. Moves between sites and conformers are taken to be faster than the step. One calculator jumped between all these structures, which is the likely cause of any warning on its trajectory's energy.", "known_errors": ["Against 15 barriers of small molecules on Ru, Rh, Ir and NiAl, derived from measurements (three are those of functionals that match molecular beams, one of them RPBE), the mean absolute error was 0.41 eV (46% of the mean size) in rev-vdW-DF2, 0.50 (55%) in r²SCAN+rVV10, 0.35 (39%) in optB88-vdW and 0.16 (18%) in RPBE. On average rev-vdW-DF2 put the 7 from the gas 0.56 eV (77%) too low, the 5 splittings on the surface 0.29 eV (31%) too low and the 3 recombinations 0.28 eV (22%) too high. In rev-vdW-DF2, 29 differences between them of over 0.2 eV (0.87 on average) were 58% off, and 86% had the right sign. So rev-vdW-DF2 missed our pass mark (0.2 eV and 25%, with differences under 50% off and 85% right in sign). RPBE met it. Trends between faces are barely tested. No measured case had a halogen, a precursor or a large ligand, or was on Mo or a silicide.", "A random 162 steps were searched again on PET-MAD alone, about three times as hard and from another seed. In rev-vdW-DF2 its top was over 0.1 eV lower (about 14% of a typical barrier) in 24, and that much higher in 11. Only 10 of the lower ones were converged saddles that lead to the products, and those were at most 0.5 eV lower.", "As a test of the program alone, VASP made r²SCAN+rVV10 single points on the same structures for 1099 steps of smaller fragments without spin. Its barriers differed from our DFT code's by a mean 0.004 eV (0.6% of their mean size), and by at most 0.03."], "outcome": "The top is a saddle that was converged on DFT's forces, with a negative curvature along its mode. DFT relaxations from its two sides gave the structures before and after it. Those could stop at 0.05 eV/Å, so either may be a shelf and no true minimum.", "top_above_the_reactants_eV": {"rev-vdW-DF2": 1.72, "r²SCAN+rVV10": 1.64, "optB88-vdW": 1.75, "RPBE": 1.87, "range": "0.23 eV, 13% of their mean size (0.11 eV without RPBE)"}, "reaction_energy_eV": {"rev-vdW-DF2": -0.41, "r²SCAN+rVV10": -0.6, "optB88-vdW": -0.46, "RPBE": -0.37, "range": "0.23 eV, 50% of their mean size (0.19 eV without RPBE)", "signs": "agree"}, "rates": {"about": "By transition-state theory, at kT/h over the highest in free energy of the top and the two sides, with no tunnelling, diffusion or count of equivalent paths. Where two fragments meet, a constant is per site, and is to be multiplied by both coverages. The adsorbate's atoms vibrate harmonically on a rigid slab, with imaginary modes and those under 50 cm⁻¹ raised to that, which understates the entropy of what is loosely bound.", "°C": [200, 300, 400], "forward": {"rev-vdW-DF2_zero_point_change_to_the_top_eV": -0.13, "rev-vdW-DF2_prefactor_over_the_top_at_300_°C_per_s": "5.1e+12", "log10_rate_constant_per_s": {"rev-vdW-DF2": [-4.3, -1.3, 0.9], "r²SCAN+rVV10": [-3.5, -0.6, 1.4], "optB88-vdW": [-4.6, -1.5, 0.7], "RPBE": [-6.0, -2.6, -0.3], "range": [2.5, 2.0, 1.7], "range_without_RPBE": [1.1, 0.9, 0.7]}}, "backward": {"rev-vdW-DF2_zero_point_change_to_the_top_eV": -0.01, "rev-vdW-DF2_prefactor_over_the_top_at_300_°C_per_s": "5.2e+12", "log10_rate_constant_per_s": {"rev-vdW-DF2": [-9.9, -5.9, -3.1], "r²SCAN+rVV10": [-11.1, -7.0, -4.0], "optB88-vdW": [-10.7, -6.6, -3.7], "RPBE": [-11.1, -6.9, -4.0], "range": [1.2, 1.1, 0.9], "range_without_RPBE": [1.2, 1.1, 0.9]}}}, "in_rev-vdW-DF2": {"apart": {"C2H5*": "C to 1 Al", "CH2*": "C to 2 Al", "CH3*": "C to 1 Al"}, "along_the_path": {"before": {"eV_against_the_top_on_the_structures_mesh": -1.7, "parting_C1–C4_Å": 1.53, "bonded": "C to 1 Al"}, "top": {"eV_against_the_top_on_the_structures_mesh": 0.0, "parting_C1–C4_Å": 2.18, "bonded": "C to 2 Al; C to 1 Al"}, "after": {"eV_against_the_top_on_the_structures_mesh": -1.51, "parting_C1–C4_Å": 3.15, "bonded": "C to 2 Al; C to 1 Al"}}, "at_the_top": {"bonds_to_the_slab_Å": {"C1–Al(s)": [2.05, 2.07], "C4–Al(s)": [2.27]}, "own_bonds_Å": {"C1–H2": 1.1, "C1–H3": 1.1, "C4–H5": 1.1, "C4–H6": 1.09, "C4–H7": 1.1}, "bader_charge_e": -1.26, "bader_charges_e": {"C1": -1.06, "H2": 0.03, "H3": 0.03, "C4": -0.34, "H5": 0.02, "H6": 0.04, "H7": 0.03}, "work_function_eV": {"clean": 4.06, "with_it": 3.83}, "largest_move_of_a_slab_atom_Å": 0.34, "wavenumbers_cm-1": "541i 33 117 179 222 249 419 546 602 681 877 905 1073 1302 1346 1396 2929 2944 3026 3053 3091", "structure_Å": "C1 0.00 0.00 1.53; H2 -0.82 0.47 2.09; H3 0.44 -0.83 2.11; C4 1.45 1.32 2.48; H5 1.39 2.41 2.36; H6 0.94 1.02 3.39; H7 2.48 0.93 2.45; Al(s) -0.92 -0.92 -0.08; Al(s) 1.13 1.12 0.24"}}, "run_times": ["a search for a fragment's poses with the learned potential PET-MAD (95 atoms): 159 s on 16 vCPUs (AMD EPYC).", "a search for a step's saddles with the learned potential PET-MAD (95 atoms): 739 s on 16 vCPUs (AMD EPYC).", "rev-vdW-DF2 search for a saddle and its ends in our DFT code, with the learned potential PET-MAD choosing the steps, 2 runs (95 atoms): 664 to 712 s each on 16 vCPUs (AMD EPYC).", "rev-vdW-DF2 relaxation of a slab in our DFT code (88 atoms): 45 s on 16 vCPUs (AMD EPYC).", "rev-vdW-DF2 single point on a slab in our DFT code, with a search for lower electronic states, 3 runs (88 to 95 atoms): 29 to 243 s each on 16 vCPUs (AMD EPYC).", "r²SCAN+rVV10 single point on a slab in our DFT code, with a search for lower electronic states, 2 runs (88 to 95 atoms): 112 to 158 s each on 16 vCPUs (AMD EPYC).", "optB88-vdW single point on a slab in our DFT code, with a search for lower electronic states, 2 runs (88 to 95 atoms): 32 to 51 s each on 16 vCPUs (AMD EPYC).", "RPBE single point on a slab in our DFT code, with a search for lower electronic states, 2 runs (88 to 95 atoms): 34 to 38 s each on 16 vCPUs (AMD EPYC).", "searches for saddles and their ends with a learned potential, and not DFT (95 atoms): 17 s on one shared H100.", "rev-vdW-DF2 force constants of an adsorbate by finite differences in our DFT code, 2 runs (95 atoms): 370 to 486 s each on 16 vCPUs (AMD EPYC)."]}